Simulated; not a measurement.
{"material": "amorphous SiO₂/largely crystalline HfO₂ with an oxide layer of 75% Mg and 25% Ca", "family": "dipole layers between amorphous silica and largely crystalline hafnia", "design": {"dopant": "Mg", "codopant": "Ca", "share": 25}, "added_cations_1e14_per_cm2": {"Ca": 1.81, "Mg": 5.44}, "method": "Learned potentials made this structure. NEP89 quenched the two films, and PET-MAD relaxed them, and then, with every mass set to 25 u, melted the middle of the stack at 5000 K, held it at 3200 K for 4.5 ps, cooled it to 1400 K in 9 ps and then to 100 K, and relaxed it. r²SCAN at 500 eV (PAW, Γ point, dipole correction) then relaxed it for up to 12 steps, towards 0.12 eV/Å. Atoms tagged 0 stayed where the potentials put them, and those tagged 2 moved as one body. The undoped stacks' and crystalline oxides' values were calculated beforehand in the DFT code, with the same PAW files. A threshold shift is the vacuum step of a blank, which is the same stack with a layer of HfO₂, less this stack's.", "check_against_measurements": "This method missed its check: for six elements, differences between mean shifts were 0.32 V off, where 0.25 was allowed and predicting no change gives 0.44. That supports a large change's direction, and not its size. The other quantities are unchecked. No measured shift was compared for Ca.", "limits": "There is no silicon channel, gate metal or fixed charge, and the layer was put at the interface by hand. The potentials have no explicit long-range electrostatics. PET-MAD's energies favour large dipoles more than r²SCAN's do, so it probably exaggerates differences between layers. The slab's free faces can set its gap. The melt's height is fixed by an assumed volume for each oxide, which the added thickness mostly repeats.", "note": "This is one small glass. Its step scatters from glass to glass by 0.6 to 1.2 V, depending on the layer, so only the mean of many is a prediction. A state's shares are as the DFT code divides it among the atoms, and another division would give other shares.", "zero_of_the_shifts": "The blank only adds HfO₂ to HfO₂, which should shift nothing, yet its vacuum step lies 0.26 ± 0.05 V from that of the stack with no layer, for an unknown cause. So the zero of these shifts is unsure by about that much, and those from the blank were mostly more negative than the measured ones.", "threshold_shift_of_all_cells_V": {"mean": -0.391, "standard_error": 0.074, "cells": 128, "mean_from_the_stack_with_no_layer": -0.126}, "r2SCAN": {"vacuum_step_hafnia_less_silica_eV": -1.908, "slab_gap_eV": 3.892, "highest_filled_state_shares": {"Si": 0.01, "O": 0.94, "Hf": 0.02, "Mg": 0.01, "Ca": 0.02}, "lowest_empty_state_shares": {"Si": 0.0, "O": 0.39, "Hf": 0.6, "Mg": 0.0, "Ca": 0.0}, "threshold_shift_V": -0.494, "largest_force_left_eV_per_angstrom": 0.594, "dopants": {"Ca": {"effective_coordination_number": 5.78, "oxygen_bond_angstrom": 2.331, "share_of_its_oxygens_on_Si": 0.36, "share_of_its_oxygens_on_Hf": 0.73}, "Mg": {"effective_coordination_number": 4.26, "oxygen_bond_angstrom": 2.053, "share_of_its_oxygens_on_Si": 0.52, "share_of_its_oxygens_on_Hf": 0.61}}, "Si_O_Si_bridges": 42, "oxygens_on_one_Si": 12, "O_O_bonds": 0}, "structure_from_the_learned_potentials": {"cell_angstrom": [10.5, 10.5, 28.0], "elements": "Si O O O O O Si Si Si O O Si O O O O Si O Si O O Si Si O O O Si O O Si O O Si Si O Si O Si O O Si Si Si O O O O O Si O O O O O O O O O Si O O O Si O Si O Si O O O Si O Hf Hf Hf O O O O O O O O O O O O Hf Hf Hf O O Hf Hf Hf O Hf Hf O Hf Hf O O O O O Hf O O O Hf Hf O Hf O O O Hf O Hf O O O O O O O O Hf O O O O O O Hf Hf Hf O Hf O O O O O O Mg Mg O O O Mg Mg Mg Mg O O O Ca Ca", "tags": "1110001011101001010110000001010001111000110010010101001010110110100101012222112221122111111211222121212111221111211122122111122222122121222111221111111111111111", "positions_angstrom": [[7.688, 6.781, 10.705], [8.773, 5.799, 9.915], [4.181, 0.583, 9.771], [1.648, 9.165, 5.621], [3.771, 7.743, 5.243], [7.476, 1.032, 5.884], [3.627, 2.302, 12.713], [8.667, 5.42, 8.297], [6.156, 3.475, 13.794], [5.051, 3.075, 12.654], [5.435, 3.018, 15.206], [5.131, 8.196, 6.03], [0.086, 8.769, 11.72], [7.151, 5.95, 8.177], [3.136, 3.356, 7.186], [7.492, 8.356, 10.113], [9.757, 3.975, 6.275], [5.354, 9.386, 11.397], [4.71, 3.02, 7.158], [2.543, 2.947, 11.736], [1.813, 4.211, 9.523], [0.182, 9.459, 6.237], [2.316, 7.725, 5.939], [6.136, 0.165, 7.906], [9.752, 8.157, 5.9], [8.655, 4.036, 7.463], [6.038, 0.501, 6.346], [2.481, 9.576, 11.242], [9.465, 2.635, 5.469], [0.272, 5.119, 13.654], [4.958, 1.707, 6.22], [1.26, 6.576, 5.52], [10.224, 6.617, 6.084], [3.994, 10.261, 11.154], [0.415, 3.621, 14.418], [2.039, 4.423, 11.168], [0.884, 0.585, 12.793], [5.891, 5.716, 7.188], [1.317, 1.88, 8.488], [0.708, 3.971, 6.992], [5.582, 1.131, 9.131], [3.849, 3.098, 15.556], [0.189, 0.71, 8.646], [9.818, 6.382, 7.656], [8.016, 9.75, 12.17], [0.458, 9.828, 7.813], [9.933, 0.17, 5.521], [0.692, 4.808, 12.064], [9.016, 1.282, 6.237], [3.147, 5.504, 11.591], [6.062, 6.858, 6.014], [0.204, 0.359, 10.215], [9.345, 1.273, 7.858], [4.539, 5.926, 8.08], [3.596, 7.667, 9.872], [2.402, 7.455, 7.549], [3.921, 0.77, 12.417], [9.585, 5.311, 5.346], [0.924, 10.18, 11.515], [0.991, 6.419, 14.264], [4.741, 8.423, 7.601], [3.381, 4.565, 15.914], [9.208, 8.582, 12.554], [5.104, 2.772, 8.702], [6.901, 9.657, 10.906], [5.697, 9.625, 5.524], [1.774, 3.389, 8.057], [8.473, 7.163, 12.194], [5.662, 4.224, 6.588], [6.323, 6.148, 11.103], [3.788, 7.325, 8.356], [6.761, 0.671, 10.232], [4.373, 4.46, 22.317], [7.873, 9.713, 22.335], [6.123, 1.796, 21.22], [7.873, 0.681, 20.943], [2.538, 7.186, 19.034], [8.33, 4.613, 16.624], [6.125, 8.419, 22.705], [4.374, 3.208, 20.732], [7.877, 8.462, 20.75], [5.973, 4.525, 18.139], [3.031, 2.367, 14.299], [6.121, 5.608, 22.75], [6.12, 0.362, 22.756], [4.137, 7.617, 13.239], [2.469, 9.717, 18.71], [8.976, 3.307, 15.181], [4.21, 8.41, 18.592], [2.488, 5.865, 17.223], [6.112, 7.697, 18.948], [4.373, 0.68, 20.935], [9.666, 5.874, 17.541], [0.97, 3.18, 18.602], [4.372, 9.715, 22.332], [0.873, 0.682, 20.936], [0.873, 4.462, 22.323], [7.76, 3.45, 18.481], [4.375, 8.46, 20.749], [4.706, 8.482, 14.936], [7.872, 4.46, 22.321], [1.078, 1.747, 17.126], [2.623, 0.365, 22.753], [5.791, 10.115, 14.795], [6.258, 7.255, 15.224], [2.829, 4.532, 18.653], [2.625, 7.05, 21.23], [9.62, 3.168, 22.696], [9.694, 2.01, 18.99], [0.826, 7.177, 17.021], [4.397, 3.222, 18.686], [0.788, 8.591, 18.602], [9.626, 8.421, 22.706], [8.014, 8.578, 18.55], [9.444, 4.54, 18.972], [0.778, 4.61, 17.138], [7.874, 5.936, 20.937], [9.622, 1.799, 21.224], [4.149, 7.141, 16.948], [9.624, 7.052, 21.231], [2.625, 5.609, 22.75], [9.678, 9.796, 18.918], [7.891, 10.031, 17.138], [9.686, 7.263, 19.126], [2.673, 2.053, 19.16], [2.624, 3.169, 22.688], [0.868, 3.208, 20.739], [9.624, 0.364, 22.757], [2.623, 1.798, 21.219], [7.872, 3.209, 20.735], [6.109, 2.064, 19.021], [9.623, 5.609, 22.751], [0.875, 5.933, 20.936], [9.708, 1.353, 15.239], [0.873, 8.459, 20.749], [9.633, 0.715, 17.346], [0.873, 9.715, 22.331], [6.124, 7.051, 21.229], [6.122, 3.167, 22.69], [2.568, 0.199, 16.982], [4.559, 9.93, 17.397], [3.857, 2.083, 16.851], [4.374, 5.934, 20.932], [2.623, 8.421, 22.703], [8.102, 7.143, 17.203], [8.066, 2.188, 16.926], [0.914, 1.76, 14.247], [0.805, 8.258, 15.182], [2.734, 9.385, 15.459], [0.598, 9.758, 16.819], [9.45, 8.704, 14.137], [6.219, 6.342, 17.009], [2.932, 7.492, 11.617], [4.957, 5.908, 12.384], [7.617, 6.411, 14.035], [7.548, 2.644, 13.91], [6.27, 5.044, 13.661], [9.146, 5.158, 14.041], [7.951, 0.005, 14.397], [6.061, 0.888, 16.713]]}, "structure_after_r2SCAN": {"cell_angstrom": [10.5, 10.5, 28.0], "elements": "Si O O O O O Si Si Si O O Si O O O O Si O Si O O Si Si O O O Si O O Si O O Si Si O Si O Si O O Si Si Si O O O O O Si O O O O O O O O O Si O O O Si O Si O Si O O O Si O Hf Hf Hf O O O O O O O O O O O O Hf Hf Hf O O Hf Hf Hf O Hf Hf O Hf Hf O O O O O Hf O O O Hf Hf O Hf O O O Hf O Hf O O O O O O O O Hf O O O O O O Hf Hf Hf O Hf O O O O O O Mg Mg O O O Mg Mg Mg Mg O O O Ca Ca", "tags": "1110001011101001010110000001010001111000110010010101001010110110100101012222112221122111111211222121212111221111211122122111122222122121222111221111111111111111", "positions_angstrom": [[7.688, 6.789, 10.61], [8.734, 5.733, 9.903], [4.169, 0.518, 9.639], [1.648, 9.165, 5.621], [3.771, 7.743, 5.243], [7.476, 1.032, 5.884], [3.293, 2.192, 12.37], [8.667, 5.42, 8.297], [5.716, 3.496, 13.376], [4.663, 3.06, 12.214], [5.125, 2.789, 14.751], [5.131, 8.196, 6.03], [0.146, 8.694, 11.568], [7.151, 5.95, 8.177], [3.136, 3.356, 7.186], [7.406, 8.306, 9.96], [9.757, 3.975, 6.275], [5.338, 9.342, 11.289], [4.71, 3.02, 7.158], [2.204, 2.831, 11.396], [1.664, 4.328, 9.389], [0.182, 9.459, 6.237], [2.316, 7.725, 5.939], [6.136, 0.165, 7.906], [9.752, 8.157, 5.9], [8.655, 4.036, 7.463], [6.038, 0.501, 6.346], [2.38, 9.554, 10.901], [9.465, 2.635, 5.469], [0.037, 4.932, 13.495], [4.958, 1.707, 6.22], [1.26, 6.576, 5.52], [10.224, 6.617, 6.084], [3.931, 10.134, 10.978], [-0.031, 3.35, 14.02], [1.787, 4.385, 11.03], [0.902, 0.428, 12.74], [5.891, 5.716, 7.188], [1.317, 1.88, 8.488], [0.708, 3.971, 6.992], [5.574, 1.136, 9.109], [3.549, 2.937, 15.117], [0.189, 0.71, 8.646], [9.818, 6.382, 7.656], [8.004, 9.654, 12.029], [0.458, 9.828, 7.813], [9.933, 0.17, 5.521], [0.436, 4.774, 11.886], [9.016, 1.282, 6.237], [2.864, 5.477, 11.459], [6.062, 6.858, 6.014], [0.078, 0.383, 10.206], [9.345, 1.273, 7.858], [4.539, 5.926, 8.08], [3.676, 7.598, 9.901], [2.402, 7.455, 7.549], [3.721, 0.674, 12.191], [9.585, 5.311, 5.346], [0.908, 10.158, 11.39], [0.995, 6.004, 14.28], [4.741, 8.423, 7.601], [3.169, 4.414, 15.499], [9.234, 8.549, 12.376], [5.104, 2.772, 8.702], [6.875, 9.635, 10.794], [5.697, 9.625, 5.524], [1.774, 3.389, 8.057], [8.577, 7.132, 11.981], [5.662, 4.224, 6.588], [6.403, 6.201, 11.315], [3.788, 7.325, 8.356], [6.743, 0.68, 10.21], [3.907, 4.262, 21.744], [7.407, 9.515, 21.762], [5.657, 1.598, 20.647], [7.407, 0.483, 20.37], [2.1, 6.968, 18.401], [7.684, 4.516, 16.085], [5.659, 8.22, 22.131], [3.908, 3.009, 20.159], [7.411, 8.264, 20.177], [5.464, 4.428, 17.609], [2.669, 2.283, 13.916], [5.655, 5.41, 22.177], [5.654, 0.164, 22.183], [3.608, 7.722, 12.866], [2.061, 9.502, 18.321], [8.505, 3.113, 14.733], [3.782, 8.186, 18.03], [1.969, 5.729, 16.496], [5.659, 7.495, 18.462], [3.907, 0.482, 20.362], [9.152, 5.752, 16.906], [0.503, 3.075, 18.006], [3.907, 9.516, 21.759], [0.407, 0.483, 20.363], [0.407, 4.264, 21.749], [7.23, 3.38, 17.962], [3.91, 8.262, 20.176], [4.266, 8.472, 14.55], [7.406, 4.262, 21.748], [0.66, 1.727, 16.439], [2.157, 0.166, 22.18], [5.271, 10.128, 14.443], [6.068, 7.46, 14.5], [2.289, 4.366, 18.01], [2.159, 6.852, 20.656], [9.154, 2.97, 22.122], [9.329, 1.808, 18.468], [0.321, 7.099, 16.503], [3.923, 3.174, 18.148], [0.332, 8.431, 18.093], [9.16, 8.223, 22.133], [7.524, 8.382, 18.018], [8.985, 4.375, 18.339], [0.276, 4.497, 16.539], [7.408, 5.738, 20.364], [9.156, 1.601, 20.651], [3.784, 7.031, 16.273], [9.159, 6.853, 20.657], [2.159, 5.411, 22.177], [9.177, 9.597, 18.399], [7.426, 9.893, 16.628], [9.189, 7.063, 18.55], [2.186, 1.832, 18.564], [2.158, 2.971, 22.115], [0.403, 3.01, 20.165], [9.158, 0.166, 22.184], [2.157, 1.599, 20.646], [7.407, 3.01, 20.162], [5.639, 1.962, 18.484], [9.157, 5.411, 22.177], [0.409, 5.735, 20.363], [9.09, 1.092, 14.775], [0.408, 8.261, 20.175], [9.164, 0.558, 16.869], [0.407, 9.517, 21.758], [5.658, 6.853, 20.656], [5.656, 2.968, 22.116], [2.186, 0.156, 16.726], [4.175, 9.824, 17.055], [3.504, 1.954, 16.416], [3.909, 5.735, 20.358], [2.157, 8.223, 22.129], [7.62, 7.049, 16.588], [7.648, 2.096, 16.485], [0.51, 1.498, 14.236], [0.649, 8.253, 14.864], [2.375, 9.319, 15.163], [0.25, 9.734, 16.46], [9.454, 8.571, 13.944], [5.863, 6.096, 16.128], [2.4, 7.458, 11.331], [4.633, 6.137, 12.047], [7.254, 6.205, 13.365], [7.206, 2.919, 13.293], [5.617, 5.072, 13.562], [8.942, 5.2, 13.873], [7.388, -0.957, 14.426], [5.638, 0.819, 16.317]]}, "run_times": ["melt and quench of 2 cells with the learned potential PET-MAD, 64 runs (160 atoms): 2,763 to 6,867 s each on 4 vCPUs (AMD EPYC).", "r²SCAN relaxation, 128 runs (160 atoms): 96 to 1,149 s each on 16 vCPUs (AMD EPYC, Intel Xeon).", "HSE06 single point, 4 runs (160 atoms): 396 to 776 s each on 16 vCPUs (AMD EPYC, Intel Xeon)."]}